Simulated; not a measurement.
{"formula": "Ga3O3(PO4)", "space_group": "R3m", "property": "point defect", "of": {"defect": "N on O's site", "site": ["O", "3a", 0, 0, 0.8238]}, "method": {"name": "r²SCAN supercell at one k-point, searched from several starting structures in PBEsol, corrected for its size, and set against HSE06's band edges", "program": "VASP 6.6.1, with our DFT code for the band edges and the permittivity, and pydefect 0.10.1 for the correction", "known_error": "Twenty-four acceptors' levels were 0.26 eV from measured ones on average, and mostly too deep; formation energies were 0.5 eV off for Schottky and Frenkel pairs, nearly all in halides, and a like calculation of neutral oxygen vacancies was 0.8 eV off."}, "notes": ["Charges from +1 to −1 were calculated, in a supercell of 88 atoms whose images lie 10.2 Å apart. There, at one mean-value k-point, away from Γ, VASP relaxed twelve defect structures with PBEsol, and then, with r²SCAN, the best at each charge that the defect held. A relaxation stops, often at its first step in the second functional, once it is predicted to gain under 4 meV more in the first or 8 meV in the second, and that gain is counted. One that runs out of steps may have up to 50 meV left. The size correction (after Kumagai and Oba) uses a static permittivity of 7.6 to 9.4 by axis. Of three sites it is on the one that is lowest at a charge of −1, by 0.57 and 0.60 eV in PBEsol. Its other charges were started only there, and on another site its levels may differ.", "Each charge's spin was chosen at a k-point that splits degenerate levels, and in PBEsol unless another came close there, so a higher one may be the true one. Only the nearest neighbours are listed, so longer bonds may be left out. HSE06 often makes so wide a gap too narrow, by a few tenths of an eV or, in the widest, by over 2 eV, so levels may lie further from one edge or both than is given, and one just inside the true gap may be missed. The edges' error also passes into the formation energies of charged states, and of those with a shallow or localised carrier.", "The remaining notes are on the crystal's structure and ground state.", "The gap in r²SCAN is typically 20 to 30% too narrow, by our tests."], "values": {"host_band_gap_eV": 5.43, "stable_charges": [1, 0, -1], "transition_levels": [{"charges": "+1/0", "above_valence_band_eV": 1.25, "below_conduction_band_eV": 4.18}, {"charges": "0/-1", "above_valence_band_eV": 1.96, "below_conduction_band_eV": 3.47}], "formation_energy_with_fermi_level_at_valence_band_top_eV": {"+1": 1.53, "0": 2.79, "-1": 4.75}, "formation_energy_with_fermi_level_in_mid_gap_eV": 2.03, "growth_for_these_energies": {"favours_the_defect": "most", "chemical_potentials_from_elements_at_0_K_eV": {"N": -1.03, "O": -3.21}, "in_equilibrium_with": ["N₂ gas at 1000 K and 1 bar", "solid Ga₂O₃ from the Materials Project", "solid GaP from the Materials Project"]}, "unpaired_electrons": {"+1": 2, "0": 1, "-1": 0}, "capture_of_a_carrier": {"charge_before": 0, "captures": "electron", "zero_phonon_line_eV": 3.47, "relaxation_energy_eV": 1.26, "mean_phonon_energy_meV": 74, "huang_rhys_factor": 16.9, "classical_barrier_to_nonradiative_capture_eV": 0.97, "emission_peak_if_radiative_eV": 2.21, "emission_width_at_300_K_eV": 0.76}}, "structure": {"cell": {"a": 7.904, "c": 6.739}, "sites": [["Ga", "9b", 0.1299, 0.8701, 0], ["P", "3a", 0, 0, 0.5894], ["O", "3a", 0, 0, 0.8238], ["O", "9b", 0.207, 0.793, 0.772], ["O", "9b", 0.2265, 0.7735, 0.1965]], "relaxed_in": "r²SCAN", "starting_structure": "a measured one from the Crystallography Open Database"}, "ground_state": {"method": "r²SCAN", "program": "our DFT code", "energy_above_hull_meV_per_atom": 0, "magnetic_order": "none"}, "notes_on_the_results": {"notes": ["Aligned by the mean electrostatic potential, HSE06's valence-band top lies 0.85 eV below r²SCAN's, and its conduction-band bottom 0.39 eV above r²SCAN's, whose gap is 4.20 eV with the supercell's settings. Unless it is said below, a deep level stays put while those edges move, so its depth changes by that edge's shift.", "At a charge of −1, it has 1 P at 1.60 Å and 3 Ga at 2.00 Å, where O had 1 P at 1.58 Å and 3 Ga at 2.14 Å. At a charge of 0, with one unpaired electron and 59% of the atoms' spin on one N, it has 1 P at 1.64 Å and 2 Ga at 2.08 Å, where O had 1 P at 1.58 Å and 2 Ga at 2.14 Å. At a charge of +1, with two unpaired electrons and 58% of the atoms' spin on one N, it has 1 P at 1.66 Å, where O had 1 P at 1.58 Å.", "At a charge of 0 the defect can capture an electron from the conduction-band bottom, which frees 3.47 eV. The atoms then move, by 2.1 amu^½ Å in mass-weighted distance, and give 1.26 eV to phonons, so the emission peaks at 2.21 eV. Of that relaxation, 0.40 eV is the correction for the cell's size, mostly for the ions' polarisation beyond it. The motion and its forces are only those within the cell. By the forces that set off that motion, the phonons' mean energy is 74 meV, and so the Huang–Rhys factor is 17. That makes the band 0.72 eV wide at half its height in the cold, and 0.76 eV at 300 K. The two states' parabolas cross 0.97 eV up, which is the classical barrier to capture without light. Any error in HSE06's gap passes into these energies. Stiff modes rule the phonons' mean energy, so the Huang–Rhys factor is a lower bound. In our tests in GaN, this method's emission peaks were 0.15 to 0.9 eV too low.", "N₂ and O₂ are taken as no richer than at 1000 K and 1 bar, and all else is at 0 K. With the Fermi level less than 0.68 eV below the conduction-band bottom its energy is below zero, so it would form until it had pushed the Fermi level back."]}, "run_times": {"this_property": ["Our DFT code, r²SCAN single point (11 atoms, 100 k-points): 9 s on 4 vCPUs (AMD EPYC).", "Our DFT code, HSE06 single point with band energies (11 atoms, 54 k-points, bands at 3 k-points): 27 s on 16 vCPUs (AMD EPYC).", "Our DFT code, r²SCAN single point with band energies (11 atoms, 160 k-points, bands at 4 k-points): 14 s on 4 vCPUs (AMD EPYC).", "Our DFT code, r²SCAN DFPT Γ-point phonons, permittivity and Born charges with their ground state (11 atoms, 100 k-points, further k-points of its own for the field's response): 19 s on 16 vCPUs (AMD EPYC).", "pydefect, finite-size charge corrections, 14 runs: 2 to 3 s each on 4 vCPUs (AMD EPYC), summing to 30 s.", "Its runs, timed or not, include those on the perfect crystal, and any on an element, but not those behind its hull of competing phases."]}}